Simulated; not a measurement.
{"formula": "Hf2FePtBi2", "space_group": "I-42d", "property": "band gap", "method": {"name": "HSE06, without phonons or spin–orbit coupling, but for the values that name the coupling", "program": "dft", "known_error": "In our tests on eight compounds of Cr, Fe, Co or Ni without moments, HSE06's gap was always wider than the measured one, by 0.5 to 2.3 eV, about as much as it lay above plain r²SCAN's."}, "notes": ["The change that spin–orbit coupling makes to the gap is from HSE06 made self-consistent with it.", "The remaining notes are on the crystal's structure and ground state.", "r²SCAN puts the magnetic metals Cr, Fe and Co too low in energy beside many of their compounds, so one that has been made can seem unstable, most of all where that element is among its competing phases."], "values": {"band_gap_eV": 0.71, "gap_type": "direct", "valence_top_at": "Γ", "conduction_bottom_at": "Γ", "least_direct_gap_eV": 0.71, "band_gap_with_spin_orbit_eV": 0.67, "least_direct_gap_with_spin_orbit_eV": 0.67}, "structure": {"cell": {"a": 6.345, "c": 12.552}, "sites": [["Hf", "8d", 0.2452, 0.25, 0.125], ["Fe", "4a", 0, 0, 0], ["Pt", "4b", 0, 0, 0.5], ["Bi", "8d", 0.773, 0.25, 0.125]], "relaxed_in": "r²SCAN", "starting_structure": "a calculated one from the Open Quantum Materials Database"}, "ground_state": {"method": "r²SCAN", "program": "dft", "energy_above_hull_meV_per_atom": 111, "band_gap_eV": 0.33, "band_gap_with_spin_orbit_eV": 0.34, "magnetic_order": "none"}, "notes_on_the_results": {"notes": ["The coupling changes the ground state's gap by at most a third, and on average narrows its direct gaps by under a third of the least one, so the bands are taken not to be inverted by it."]}, "run_times": {"this_property": ["HSE06 single point with band energies, 2 runs (12 atoms): 26 s (32 k-points, bands at 2 k-points) and 49 s (75 k-points, bands at 3 k-points) on 16 vCPUs (AMD EPYC).", "HSE06+SOC single point with band energies (12 atoms, 75 k-points, bands at 1 k-point): 3.7 min on 32 vCPUs (AMD EPYC).", "Together these used 2.3 vCPU-hours."]}}